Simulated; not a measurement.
{"formula": "ZrNbAl", "space_group": "I4/mmm", "property": "orbital make-up of the electronic states", "method": {"name": "r²SCAN, with Löwdin's projections of the states", "program": "our DFT code", "known_error": "In our tests on 61 crystals, our DFT code and VASP agreed within 0.05 eV on a centre and 1 point on a share nine times in ten, but another choice of orbitals often changes a share by 10 to 60% of itself, and typically moves a centre by 0.1 eV, or by 0.3 for an early metal's d and 0.7 for a metal's p."}, "notes": ["Our DFT code projects the states on free atoms' orbitals, made orthogonal by Löwdin's method, and our own script averages over energy, so counts and shares are approximate.", "A shell's centre is the mean energy of the middle 80% of its filled states, over all its element's atoms, and its marks are the means around their 10% and 90% points. Its count includes its share of the bonds, so a formally empty shell has one too.", "Energies are from the Fermi level, and states are counted down to −17 eV. A shell may have gaps between its marks, so its centre is a mean and needn't be a level. Weight in a distant band can pull a mark far out, and the centre too.", "Densities of states are of both spins, and are converged to about 5%, except beside narrow peaks and in dips. Those at the Fermi level are averaged over about 0.1 eV, so beside a steep edge they take in its tail.", "The rest of the states lies in shells that aren't named, such as most elements' outer s, or in no orbital, as between the atoms. Most metals' empty p shells aren't projected on, so their neighbours' counts and shares take in part of that weight."], "values": {"filled_shells": {"Zr 4d": {"electrons_per_atom": 3.0, "centre_eV": -1.25, "lower_mark_eV": -3.8, "upper_mark_eV": -0.2}, "Nb 4d": {"electrons_per_atom": 4.3, "centre_eV": -1.75, "lower_mark_eV": -3.9, "upper_mark_eV": -0.5}, "Al 3p": {"electrons_per_atom": 2.3, "centre_eV": -1.85, "lower_mark_eV": -3.9, "upper_mark_eV": -0.7}}, "states_at_the_fermi_level_per_eV_per_atom": 0.9, "mean_states_per_eV_per_atom_in_ranges_from_the_fermi_level": {"−1.5 to 0 eV": 1.26, "−0.3 to 0 eV": 0.81, "0 to 0.3 eV": 0.75, "0 to 1.5 eV": 0.52}, "shares_at_the_fermi_level_percent": {"Zr 4d": 45, "Nb 4d": 39, "Al 3p": 8, "the rest": 8}, "states_at_the_fermi_level_per_eV_per_atom_of_its_element": {"Zr 4d": 1.22, "Nb 4d": 1.05, "Al 3p": 0.21}}, "structure": {"cell": {"a": 3.886, "c": 15.45}, "sites": [["Zr", "4e", 0, 0, 0.179], ["Nb", "4c", 0, 0.5, 0], ["Al", "4e", 0, 0, 0.3676]], "relaxed_in": "r²SCAN", "starting_structure": "a calculated one from the Alexandria database"}, "ground_state": {"method": "r²SCAN", "program": "our DFT code", "energy_above_hull_meV_per_atom": 49, "magnetic_order": "none"}, "notes_on_the_results": {"notes": ["Within 1.5 eV of the Fermi level the density of states, per eV and atom and averaged over about 0.1 eV, is highest (1.88) at −1.15 eV. It stays above half of that from −1.58 to −0.68 eV, which reaches beyond those 1.5 eV. Within 1.5 eV of the Fermi level it is lowest (0.36) at +0.80 eV."]}, "run_times": {"this_property": ["Our DFT code, r²SCAN single point with density of states (6 atoms, 10×10×10 k-mesh, 17×17×17 k-mesh for the density of states): 12 s on 16 vCPUs (AMD EPYC)."]}}